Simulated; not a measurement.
{"formula": "Sc6GaBi2", "space_group": "P-62m", "property": "magnetic ordering temperature, exchange couplings and magnons", "method": {"name": "r²SCAN linear response, with a classical Monte Carlo", "program": "The DFT code and UppASD 6.0.2"}, "notes": ["The spins are turned slightly, with all the electrons free to relax, and the energy is mapped on E = −Σ J e·e over pairs of unit vectors, so a positive J favours parallel spins.", "The Curie–Weiss temperature is much rougher than an ordering temperature, and can have the wrong sign where couplings compete.", "A coupling's neighbours are the number of such pairs that an atom of its first site has, on average.", "An element's sites are numbered as they come in the structure.", "The values leave out spin–orbit coupling.", "The remaining notes are on the crystal's structure and ground state.", "r²SCAN can give a metal moments that are too large, or that the real one lacks, and can choose the wrong order."], "caution": "Some of these results are doubtful; see the notes after them.", "values": {"curie_temperature_K": 502, "mean_field_temperature_K": 773, "curie_weiss_temperature_K": 748, "model_keeps_the_order": true, "magnon_bandwidth_meV": 816, "spin_wave_stiffness_meV_Å2": 512, "exchange_stiffness_pJ_per_m": 5.6, "mean_spins_with_what_they_induce_μB": {"Sc1": 1.02, "Sc2": 0.93}, "chief_couplings": [{"pair": "Sc2–Sc2", "distance_Å": 3.15, "neighbours": 2, "J_meV": 21.9}, {"pair": "Sc2–Sc2", "distance_Å": 4.18, "neighbours": 2, "J_meV": -0.8}, {"pair": "Sc1–Sc2", "distance_Å": 3.38, "neighbours": 4, "J_meV": 36.7}, {"pair": "Sc1–Sc2", "distance_Å": 3.51, "neighbours": 2, "J_meV": 21.3}, {"pair": "Sc1–Sc2", "distance_Å": 5.75, "neighbours": 4, "J_meV": 4.2}, {"pair": "Sc1–Sc1", "distance_Å": 4.08, "neighbours": 4, "J_meV": 5.0}, {"pair": "Sc1–Sc1", "distance_Å": 4.18, "neighbours": 2, "J_meV": -7.4}, {"pair": "Sc1–Sc1", "distance_Å": 5.29, "neighbours": 2, "J_meV": -10.9}]}, "structure": {"cell": {"a": 7.684, "c": 4.181}, "sites": [["Sc", "3f", 0.3972, 0, 0], ["Sc", "3g", 0.7637, 0, 0.5], ["Ga", "1a", 0, 0, 0], ["Bi", "2d", "1/3", "2/3", 0.5]], "relaxed_in": "r²SCAN", "starting_structure": "a calculated one from the Alexandria database"}, "ground_state": {"method": "r²SCAN", "program": "dft", "energy_above_hull_meV_per_atom": 0, "magnetic_order": "ferromagnetic"}, "notes_on_the_results": {"notes": ["In this calculation it is a metal. The moment on Bi (0.20 μB) counts as induced, and not as a spin. Induced moments are by Hirshfeld's partitioning.", "All of one atom's couplings add up to: Sc1 +163, Sc2 +231 meV. The model fades them out between 12 and 24 Å, and each sum is of the faded ones, though the chief couplings are given whole.", "In the model this order is stable against every small turn, so no spiral, canting or other order lies lower.", "Moments this small change their size as they turn, which the model leaves out, so the temperatures may be wrong by a factor of two or more. Couplings that oppose this order cancel 35% of those that favour it. The Monte Carlo's figure is sensitive to errors in that share.", "The magnons are from linear spin-wave theory without anisotropy. Their stiffness is the geometric mean of three principal values that run from 400 to 580 meV Å². The higher magnons would be broadened by the electrons' spin flips. The model holds these small moments at a fixed size, so its magnons may be far off.", "The response is on a k-mesh of 588 points, with a smearing of 0.1 eV.", "A metal's distant couplings converge slowly. In our test on 142 metals of up to 16 atoms, by the force theorem, a k-mesh 1.5 times as fine, with the couplings faded out by 36 Å, changed the mean-field temperature by a median 1%. It changed those stiffnesses and magnon speeds that we would give as values by a median 3%, and one in ten by over 14%, and it reversed the order's stability against small turns in 9 of the metals."]}, "run_times": {"this_property": ["r²SCAN single point (9 atoms, 112 k-points, spin-polarised, light settings): 17 s on 4 vCPUs (AMD EPYC).", "r²SCAN single point with exchange couplings (9 atoms, 588 k-points, spin-polarised): 20 min on 16 vCPUs (Intel Xeon).", "UppASD, classical Heisenberg Monte Carlo temperature scan with the model's ground state and spin waves (6 spins and 4,926 couplings per cell, supercells of some thousands of spins): 4.9 min on 4 vCPUs (Intel Xeon).", "Together these used 5.8 vCPU-hours."]}}